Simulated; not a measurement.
{"formula": "Ti2AuGa", "space_group": "Cmmm", "property": "electric field gradients and quadrupole couplings", "method": {"name": "r²SCAN", "program": "dft", "known_error": "These runs use the DFT code's usual PAW data, as the ground state did."}, "notes": ["The gradients are for atoms at rest. Vzz is the tensor's principal value of largest size. A coupling is the size of eQVzz/h, for the isotope's tabulated quadrupole moment Q (Stone, IAEA, INDC(NDS)-0833, 2021).", "Spin–orbit coupling is left out, which can move the gradients at and beside Au. In our tests it moved some heavy elements' by next to nothing, and Bi's in Bi₂Se₃ by over half.", "The remaining notes are on the crystal's structure and ground state.", "r²SCAN can give a metal moments that are too large, or that the real one lacks, and can choose the wrong order."], "caution": "Some of these results are doubtful; see the notes after them.", "structure": {"cell": {"a": 5.677, "b": 7.894, "c": 2.911}, "sites": [["Ti", "4e", 0.25, 0.25, 0], ["Au", "2c", 0.5, 0, 0.5], ["Ga", "2d", 0, 0, 0.5]], "relaxed_in": "r²SCAN", "starting_structure": "a calculated one from the Alexandria database"}, "values": {"sites": {"Ti": {"Vzz_1e21_V_per_m2": 2.37, "asymmetry": 0.08, "isotope": "49Ti", "quadrupole_coupling_size_MHz": 14.2, "highest_NQR_line_MHz": 3.03}, "Au": {"Vzz_1e21_V_per_m2": -16.0, "asymmetry": 0.28, "Vzz_axis": "along b", "isotope": "197Au", "quadrupole_coupling_size_MHz": 211, "highest_NQR_line_MHz": 107}, "Ga": {"Vzz_1e21_V_per_m2": -8.53, "asymmetry": 0.13, "isotope": "69Ga", "quadrupole_coupling_size_MHz": 35.3, "highest_NQR_line_MHz": 17.7}}}, "ground_state": {"method": "r²SCAN", "program": "dft", "energy_above_hull_meV_per_atom": 9, "magnetic_order": "antiferromagnetic", "kind_of_order_is_decided_in_this_method": false}, "notes_on_the_results": {"notes": ["By Löwdin's projections in the DFT code, Au's d orbitals hold 9.53 electrons, and dxy + dx²−y² − (dxz + dyz)/2 − dz² is +0.02, with z along the axis of Vzz. These counts move charge from anions to cations, so they compare only between sites with like neighbours, and to about 0.03 electron. A positive imbalance makes Vzz more positive, but uneven p orbitals, which aren't counted, often outweigh it.", "The gradient at Au is less sure than the known error says. Those of linear gold(I) were 11 to 38% too small, and those of square-planar gold(III) up to 1.9 mm/s off, most of all where the measured one is near zero.", "At Ti and Ga, a coarser mesh of k-points may change the gradient by up to a quarter, or by 0.04 × 10²¹ V/m² where it is small.", "The gradients are those of the magnetic state, whose order, uneven filling of the orbitals or slight distortion can give a site a gradient or an asymmetry that the structure's symmetry forbids. Where it makes a site's atoms differ, the largest is given. Vzz runs from −16.0 to −14.3 at Au and from −8.53 to −8.23 at Ga. An NQR line leaves out the hyperfine field of that order, which would split it.", "The remaining notes are on the crystal's structure and ground state.", "The magnetic order is undecided, since the lowest states are too close to rank with confidence.", "In its magnetic order, a distortion shifts atoms by up to 0.02 Å, which is averaged out in the structure that is given."]}, "run_times": {"this_property": ["r²SCAN single point with electric field gradients (16 atoms, 720 k-points, spin-polarised): 3.2 min on 16 vCPUs (Intel Xeon).", "r²SCAN single point with electric field gradients on a coarser k-mesh as a check (16 atoms, 360 k-points, spin-polarised): 64 s on 16 vCPUs (Intel Xeon).", "r²SCAN single point (16 atoms, 768 k-points, spin-polarised): 1.9 min on 16 vCPUs (Intel Xeon).", "Together these used 99 vCPU-minutes."]}}